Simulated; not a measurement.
{"material": "amorphous SiO₂/largely crystalline HfO₂ with an oxide layer of 50% B and 50% Lu", "family": "dipole layers between amorphous silica and largely crystalline hafnia", "design": {"dopant": "B", "codopant": "Lu", "share": 50}, "added_cations_1e14_per_cm2": {"B": 3.63, "Lu": 3.63}, "method": "Learned potentials made this structure. NEP89 quenched the two films, and PET-MAD relaxed them, and then, with every mass set to 25 u, melted the middle of the stack at 5000 K, held it at 3200 K for 4.5 ps, cooled it to 1400 K in 9 ps and then to 100 K, and relaxed it. r²SCAN at 500 eV (PAW, Γ point, dipole correction) then relaxed it for up to 12 steps, towards 0.12 eV/Å. Atoms tagged 0 stayed where the potentials put them, and those tagged 2 moved as one body. The undoped stacks' and crystalline oxides' values were calculated beforehand in the DFT code, with the same PAW files. A threshold shift is the vacuum step of a blank, which is the same stack with a layer of HfO₂, less this stack's.", "check_against_measurements": "This method missed its check: for six elements, differences between mean shifts were 0.32 V off, where 0.25 was allowed and predicting no change gives 0.44. That supports a large change's direction, and not its size. The other quantities are unchecked. No measured shift was compared for B. No measured shift was compared for Lu.", "limits": "There is no silicon channel, gate metal or fixed charge, and the layer was put at the interface by hand. The potentials have no explicit long-range electrostatics. PET-MAD's energies favour large dipoles more than r²SCAN's do, so it probably exaggerates differences between layers. The slab's free faces can set its gap. The melt's height is fixed by an assumed volume for each oxide, which the added thickness mostly repeats.", "note": "This is one small glass. Its step scatters from glass to glass by 0.6 to 1.2 V, depending on the layer, so only the mean of many is a prediction. A state's shares are as the DFT code divides it among the atoms, and another division would give other shares.", "zero_of_the_shifts": "The blank only adds HfO₂ to HfO₂, which should shift nothing, yet its vacuum step lies 0.26 ± 0.05 V from that of the stack with no layer, for an unknown cause. So the zero of these shifts is unsure by about that much, and those from the blank were mostly more negative than the measured ones. This layer's mean shift is negative from the blank and positive from the stack with no layer, so the calculation doesn't show which way it moves a threshold.", "threshold_shift_of_all_cells_V": {"mean": -0.141, "standard_error": 0.079, "cells": 125, "mean_from_the_stack_with_no_layer": 0.133}, "r2SCAN": {"vacuum_step_hafnia_less_silica_eV": -1.982, "slab_gap_eV": 3.966, "highest_filled_state_shares": {"O": 0.91, "Si": 0.03, "Hf": 0.0, "Lu": 0.05, "B": 0.0}, "lowest_empty_state_shares": {"O": 0.39, "Si": 0.0, "Hf": 0.61, "Lu": 0.0, "B": 0.0}, "threshold_shift_V": 0.631, "largest_force_left_eV_per_angstrom": 0.111, "dopants": {"B": {"effective_coordination_number": 2.93, "oxygen_bond_angstrom": 1.371, "share_of_its_oxygens_on_Si": 0.09, "share_of_its_oxygens_on_Hf": 0.91}, "Lu": {"effective_coordination_number": 5.56, "oxygen_bond_angstrom": 2.22, "share_of_its_oxygens_on_Si": 0.59, "share_of_its_oxygens_on_Hf": 0.55}}, "Si_O_Si_bridges": 42, "oxygens_on_one_Si": 12, "O_O_bonds": 0}, "structure_from_the_learned_potentials": {"cell_angstrom": [10.5, 10.5, 29.0], "elements": "O O O O Si O O Si O Si O Si O O O O O Si Si O O Si Si Si O Si O O O Si O O O Si Si O O O Si O Si O O Si O Si O O Si O O O O O Si O O O O O O Si O Si Si O O O Si O O Si O O Hf O O O O O Hf O Hf Hf O O O Hf Hf O Hf Hf O O Hf Hf O O O O O O O O O Hf O O Hf Hf O O O O O O O Hf O O O Hf Hf Hf O Hf Hf O O O Hf O O O Hf O O O Hf O Hf O Hf O Lu Lu O O B B O Lu O B O O B O O O O O O Lu", "tags": "11101010110011101010101001111111010100000111000000000001100111001111000111221212221211212222211111112212122121221211212111211122221221122111212211111111111111111111", "positions_angstrom": [[4.086, 10.276, 13.318], [8.11, 8.078, 10.191], [6.802, 9.93, 14.28], [5.884, 2.443, 5.753], [6.892, 8.353, 14.175], [0.564, 1.267, 5.668], [2.578, 1.824, 14.31], [8.22, 1.629, 8.553], [8.807, 5.826, 9.278], [4.308, 5.131, 10.558], [4.979, 0.571, 7.519], [3.121, 4.092, 7.936], [9.716, 2.468, 12.227], [0.954, 9.518, 9.972], [1.59, 0.352, 12.223], [8.508, 2.124, 5.514], [7.811, 7.943, 12.888], [9.2, 8.319, 6.131], [1.701, 8.256, 9.247], [8.0, 7.351, 5.525], [5.524, 0.992, 10.09], [5.835, 0.018, 8.772], [8.838, 7.982, 11.679], [1.862, 1.843, 9.031], [3.276, 1.653, 5.885], [4.575, 7.79, 9.26], [8.372, 2.001, 10.085], [3.238, 4.928, 9.333], [9.988, 9.072, 12.006], [1.04, 9.443, 11.593], [9.579, 6.483, 11.721], [1.242, 6.871, 9.893], [7.012, 6.582, 7.802], [9.177, 5.231, 10.7], [3.934, 6.487, 6.423], [3.256, 8.586, 9.681], [9.583, 1.3, 7.75], [5.411, 6.386, 5.729], [4.66, 1.943, 6.703], [0.157, 7.94, 5.481], [6.974, 6.236, 6.2], [9.073, 6.119, 18.026], [3.199, 1.943, 9.94], [0.492, 2.974, 11.382], [1.915, 0.639, 7.939], [9.534, 1.0, 6.147], [1.792, 3.168, 8.068], [2.84, 7.321, 5.564], [8.152, 7.243, 8.762], [7.395, 0.229, 8.365], [2.162, 9.77, 5.678], [4.149, 7.168, 7.865], [7.429, 4.682, 5.882], [3.195, 5.057, 6.648], [1.643, 8.293, 6.061], [8.055, 4.276, 11.337], [5.054, 6.574, 10.249], [9.048, 9.944, 5.88], [7.467, 2.858, 7.795], [7.105, 2.014, 12.449], [5.178, 3.752, 10.475], [8.224, 2.646, 11.57], [4.41, 3.12, 7.792], [1.981, 0.748, 6.294], [4.597, 2.214, 10.721], [0.7, 1.956, 10.138], [5.708, 8.939, 9.084], [4.326, 2.275, 12.334], [7.337, 3.072, 6.187], [9.196, 7.953, 7.734], [1.437, 8.235, 7.658], [2.603, 0.436, 13.513], [0.643, 0.133, 16.619], [7.698, 7.882, 15.654], [2.012, 0.301, 23.091], [0.26, 6.7, 23.515], [3.261, 7.885, 15.923], [2.015, 9.548, 21.506], [0.298, 5.406, 19.725], [5.513, 9.555, 21.503], [9.011, 0.302, 23.089], [5.512, 7.028, 21.704], [7.412, 1.979, 17.566], [5.512, 0.305, 23.087], [7.298, 8.647, 19.783], [5.855, 3.507, 17.347], [5.512, 1.778, 21.697], [0.431, 6.785, 18.354], [7.263, 8.142, 21.987], [7.263, 4.26, 23.46], [5.512, 5.555, 23.092], [0.264, 2.888, 21.989], [3.763, 4.259, 23.463], [5.164, 5.963, 18.123], [5.339, 9.834, 19.344], [3.171, 3.6, 13.7], [5.406, 8.559, 17.812], [3.687, 8.251, 19.79], [2.357, 5.883, 18.377], [3.543, 5.323, 12.01], [0.262, 4.258, 23.46], [9.013, 7.023, 21.694], [7.191, 5.626, 19.646], [7.265, 6.702, 23.514], [6.154, 0.736, 18.348], [7.263, 2.892, 21.986], [2.012, 7.021, 21.701], [9.6, 9.369, 15.421], [3.761, 8.14, 21.991], [8.927, 4.534, 19.381], [7.263, 9.51, 23.462], [0.261, 9.507, 23.457], [9.045, 3.313, 17.764], [2.012, 1.771, 21.699], [1.615, 2.959, 17.74], [3.608, 0.355, 19.28], [3.76, 6.7, 23.519], [0.023, 1.856, 18.029], [9.013, 1.774, 21.699], [1.498, 7.042, 14.127], [3.813, 3.488, 19.814], [1.934, 4.096, 19.305], [3.762, 2.891, 21.988], [3.766, 7.341, 17.831], [0.754, 6.567, 16.235], [2.087, 9.721, 19.477], [2.012, 5.551, 23.092], [5.512, 4.306, 21.505], [3.762, 1.451, 23.515], [3.764, 9.509, 23.464], [1.34, 8.616, 15.85], [7.261, 1.452, 23.512], [9.01, 9.551, 21.504], [2.059, 8.263, 12.07], [5.616, 4.331, 19.296], [9.013, 4.3, 21.503], [0.262, 1.449, 23.518], [9.06, 1.138, 16.317], [9.116, 9.657, 19.425], [5.532, 7.544, 14.072], [9.012, 5.554, 23.086], [7.216, 3.088, 19.689], [0.263, 8.137, 21.986], [2.014, 4.3, 21.507], [5.827, 1.147, 13.768], [3.599, 8.163, 13.745], [1.664, 3.529, 12.314], [1.786, 8.481, 17.859], [9.899, 0.129, 16.071], [1.437, 6.05, 15.09], [8.67, 0.917, 18.82], [7.108, 7.144, 18.138], [1.997, 9.744, 14.451], [5.565, 3.113, 16.018], [0.462, 0.305, 19.337], [0.173, 8.25, 19.83], [8.683, 8.639, 16.193], [8.881, 8.685, 17.556], [6.39, 2.043, 15.692], [0.173, 2.958, 19.864], [0.097, 4.443, 10.68], [2.032, 4.866, 14.855], [4.693, 3.577, 15.098], [1.452, 6.148, 11.796]]}, "structure_after_r2SCAN": {"cell_angstrom": [10.5, 10.5, 29.0], "elements": "O O O O Si O O Si O Si O Si O O O O O Si Si O O Si Si Si O Si O O O Si O O O Si Si O O O Si O Si O O Si O Si O O Si O O O O O Si O O O O O O Si O Si Si O O O Si O O Si O O Hf O O O O O Hf O Hf Hf O O O Hf Hf O Hf Hf O O Hf Hf O O O O O O O O O Hf O O Hf Hf O O O O O O O Hf O O O Hf Hf Hf O Hf Hf O O O Hf O O O Hf O O O Hf O Hf O Hf O Lu Lu O O B B O Lu O B O O B O O O O O O Lu", "tags": "11101010110011101010101001111111010100000111000000000001100111001111000111221212221211212222211111112212122121221211212111211122221221122111212211111111111111111111", "positions_angstrom": [[3.907, 9.721, 13.073], [8.013, 8.029, 10.181], [6.54, 9.328, 14.271], [5.884, 2.443, 5.753], [6.606, 7.76, 14.063], [0.564, 1.267, 5.668], [2.494, 1.23, 14.3], [8.22, 1.629, 8.553], [8.703, 5.754, 9.267], [4.278, 5.16, 10.589], [4.979, 0.571, 7.519], [3.121, 4.092, 7.936], [9.68, 2.336, 12.251], [0.73, 9.275, 9.973], [1.361, 0.002, 12.293], [8.508, 2.124, 5.514], [7.559, 7.497, 12.772], [9.2, 8.319, 6.131], [1.6, 8.094, 9.241], [8.0, 7.351, 5.525], [5.518, 0.995, 10.096], [5.835, 0.018, 8.772], [8.663, 7.764, 11.67], [1.862, 1.843, 9.031], [3.276, 1.653, 5.885], [4.52, 7.771, 9.282], [8.376, 1.951, 10.092], [3.245, 4.905, 9.346], [9.71, 8.92, 12.074], [0.759, 9.166, 11.584], [9.476, 6.317, 11.643], [1.128, 6.65, 9.701], [7.012, 6.582, 7.802], [9.015, 5.068, 10.658], [3.934, 6.487, 6.423], [3.139, 8.426, 9.767], [9.583, 1.3, 7.75], [5.411, 6.386, 5.729], [4.66, 1.943, 6.703], [0.157, 7.94, 5.481], [6.974, 6.236, 6.2], [8.523, 5.128, 17.713], [3.178, 1.943, 9.943], [0.407, 2.803, 11.32], [1.915, 0.639, 7.939], [9.534, 1.0, 6.147], [1.792, 3.168, 8.068], [2.84, 7.321, 5.564], [8.152, 7.243, 8.762], [7.395, 0.229, 8.365], [2.162, 9.77, 5.678], [4.149, 7.168, 7.865], [7.429, 4.682, 5.882], [3.195, 5.057, 6.648], [1.643, 8.293, 6.061], [7.938, 4.119, 11.387], [5.09, 6.551, 10.224], [9.048, 9.944, 5.88], [7.467, 2.858, 7.795], [7.096, 1.728, 12.45], [5.087, 3.736, 10.646], [8.17, 2.489, 11.61], [4.41, 3.12, 7.792], [1.981, 0.748, 6.294], [4.554, 2.171, 10.746], [0.664, 1.787, 10.1], [5.606, 8.968, 9.13], [4.254, 2.002, 12.346], [7.337, 3.072, 6.187], [9.196, 7.953, 7.734], [1.437, 8.235, 7.658], [2.464, -0.164, 13.488], [0.233, -0.645, 16.333], [7.326, 7.103, 15.493], [1.483, -0.713, 22.822], [-0.27, 5.685, 23.246], [2.857, 6.952, 15.658], [1.486, 8.533, 21.238], [-0.25, 4.482, 19.411], [4.984, 8.541, 21.234], [8.482, -0.712, 22.82], [4.983, 6.014, 21.435], [6.914, 1.009, 17.299], [4.983, -0.71, 22.818], [6.801, 7.678, 19.477], [5.5, 2.628, 17.202], [4.983, 0.764, 21.428], [-0.143, 5.886, 18.016], [6.734, 7.127, 21.718], [6.734, 3.245, 23.191], [4.982, 4.54, 22.823], [-0.266, 1.873, 21.72], [3.234, 3.244, 23.194], [4.631, 4.997, 17.915], [4.847, 8.851, 19.052], [2.943, 3.019, 13.748], [4.895, 7.58, 17.54], [3.166, 7.265, 19.522], [1.78, 4.967, 18.058], [3.446, 5.515, 11.96], [-0.267, 3.243, 23.191], [8.484, 6.009, 21.425], [6.683, 4.676, 19.414], [6.736, 5.687, 23.245], [5.634, -0.258, 18.003], [6.734, 1.877, 21.717], [1.483, 6.006, 21.432], [9.269, 8.477, 15.186], [3.232, 7.125, 21.722], [8.407, 3.578, 19.119], [6.733, 8.495, 23.193], [-0.268, 8.493, 23.188], [8.529, 2.348, 17.528], [1.483, 0.756, 21.43], [1.082, 2.071, 17.47], [3.123, -0.622, 19.049], [3.231, 5.686, 23.25], [-0.47, 0.932, 17.791], [8.484, 0.759, 21.43], [1.121, 6.346, 13.872], [3.274, 2.55, 19.543], [1.404, 3.196, 19.03], [3.232, 1.876, 21.72], [3.243, 6.364, 17.555], [0.209, 5.848, 15.911], [1.595, 8.755, 19.222], [1.482, 4.536, 22.823], [4.982, 3.292, 21.236], [3.232, 0.436, 23.246], [3.234, 8.494, 23.195], [0.997, 7.862, 15.572], [6.732, 0.438, 23.243], [8.48, 8.537, 21.235], [1.7, 7.927, 12.017], [5.103, 3.38, 19.088], [8.484, 3.286, 21.234], [-0.267, 0.434, 23.249], [8.563, 0.193, 16.058], [8.643, 8.7, 19.18], [5.278, 6.936, 13.889], [8.483, 4.539, 22.817], [6.701, 2.106, 19.48], [-0.266, 7.122, 21.717], [1.485, 3.285, 21.238], [5.712, 0.525, 13.434], [3.348, 7.459, 13.505], [1.677, 3.361, 12.126], [1.312, 7.589, 17.567], [9.485, -0.731, 15.804], [0.997, 5.353, 14.844], [8.154, -0.066, 18.554], [6.581, 6.155, 17.863], [1.938, 9.117, 14.432], [5.224, 2.482, 15.836], [-0.033, -0.655, 19.064], [-0.303, 7.282, 19.579], [8.401, 7.732, 16.0], [8.687, 7.686, 17.342], [5.932, 1.385, 15.384], [-0.331, 2.002, 19.611], [-0.08, 4.232, 10.598], [1.649, 4.19, 14.776], [4.44, 3.255, 15.08], [1.298, 5.816, 11.572]]}, "run_times": ["melt and quench of 2 cells with the learned potential PET-MAD, 64 runs (164 atoms): 3,859 to 5,714 s each on 4 vCPUs (AMD EPYC, Intel Xeon).", "r²SCAN relaxation, 127 runs (164 atoms): 118 to 786 s each on 16 vCPUs (AMD EPYC, Intel Xeon).", "HSE06 single point, 4 runs (164 atoms): 453 to 815 s each on 16 vCPUs (AMD EPYC, Intel Xeon)."]}